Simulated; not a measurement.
{"formula": "LaMgNi4", "space_group": "F-43m", "property": "surface energy and work function", "of": {"face": "(1 0 0)", "termination": "half a plane of Mg, with 2 Ni at 0.90 Å beneath it as cut"}, "method": {"name": "r²SCAN on a slab", "program": "dft", "known_error": "In our r²SCAN tests on four faces of Fe and Ni, work functions were 0.25 to 1.0 eV too low, and Fe's mean surface energy matched measurement; other magnets' are untested."}, "notes": ["The slab was started in the crystal's magnetic order, and no other was tried at the face.", "The surface stress is rough: in our test on one face of a metal, it went from 0.8 to 1.9 N/m with the mesh and the thickness.", "The cut leaves half of one plane on each side, and a face that ends in a whole plane can have very different values.", "The cut breaks 23.9 Mg–Ni (2.93 Å), 16.0 La–Ni (2.94 Å), 16.0 Ni–Ni (2.54 Å) and 8.0 La–Mg (3.07 Å) bonds per nm², for the two new faces together.", "The slab is bare and stoichiometric. A learned potential (PET-OMat) chose its cut and starting positions, from which r²SCAN relaxed it. A reconstruction may have been missed, and no other thickness was tried."], "caution": "The crystal's structure or ground state is in some doubt; see the notes after the results.", "values": {"surface_energy_J_per_m2": 1.41, "work_function_eV": 3.76, "tensile_surface_stress_averaged_over_directions_N_per_m": 1.7, "outer_atoms_move_out_from_slab_middle_A": {"Mg": -0.23}}, "structure": {"cell": {"a": 7.08}, "sites": [["La", "4a", 0, 0, 0], ["Mg", "4c", 0.25, 0.25, 0.25], ["Ni", "16e", 0.6231, 0.6231, 0.6231]], "relaxed_in": "r²SCAN", "starting_structure": "a calculated one from the Materials Project", "slab": {"atoms": 36, "thickness_A": 10.6, "surface_cell": {"a": 7.08, "b": 7.08, "gamma": 90.0}}}, "ground_state": {"method": "r²SCAN", "program": "dft", "energy_above_hull_meV_per_atom": 0, "magnetic_order": "ferromagnetic", "kind_of_order_is_decided_in_this_method": false}, "notes_on_the_results": {"notes": ["Another cut of this face gives 1.47 J/m², as the mean of its two sides.", "Another cut of this face gives 1.45 J/m².", "The remaining notes are on the crystal's structure and ground state.", "The magnetic order is undecided, since the lowest states are too close to rank with confidence. DFT often gives a metal weak moments that the real one lacks, so this one's may not be real."]}, "run_times": {"this_property": ["The learned potential PET-OMat, first guess at the structure, which DFT may not use (6 atoms): 12 s on 4 vCPUs (AMD EPYC).", "The learned potential PET-OMat, screening and relaxations of candidate slabs, 3 runs (at most 96 atoms): from 58 s (1 face) to 3.4 min (7 faces) on 16 vCPUs, summing to 5.7 min.", "r²SCAN relaxation in a fixed cell, 8 runs (spin-polarised, cell with vacuum): from 71 s (18 atoms, 64 k-points, 4 steps) to 6.2 min (30 atoms, 48 k-points, 8 steps) on 16 vCPUs (AMD EPYC), summing to 28 min.", "r²SCAN single point, 11 runs (spin-polarised): from 46 s (18 atoms, 121 k-points, cell with vacuum) to 8.5 min (36 atoms, 77 k-points, cell with vacuum) on 16 vCPUs (AMD EPYC), summing to 36 min.", "r²SCAN single point (6 atoms, 1,936 k-points, spin-polarised): 3.5 min on 4 vCPUs (AMD EPYC).", "Together these used 19 vCPU-hours.", "These runs were for 8 cuts of its faces together."]}}